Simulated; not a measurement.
{"formula": "TaAl3", "space_group": "I4/mmm", "property": "relaxed structure and ground state", "method": {"name": "revPBE", "program": "dft", "in_general": "The crystal is relaxed with density functional theory in a plane-wave PAW code, using revPBE, a GGA functional, with spin. DFT starts from a learned potential's guess (PET-MAD or PET-OMat) where that lies near the starting structure, and from the starting structure too where the guess goes far. A few collinear magnetic orders are tried wherever a moment survives, and the relaxation keeps the starting symmetry unless such an order lowers it. All this is at 0 K, for perfectly ordered crystals, without zero-point energy, spin–orbit coupling, a Hubbard U or long-range dispersion forces."}, "structure": {"cell": {"a": 3.877, "c": 8.602}, "sites": [["Ta", "2a", 0, 0, 0], ["Al", "2b", 0, 0, 0.5], ["Al", "4d", 0, 0.5, 0.25]], "relaxed_in": "revPBE", "starting_structure": "a measured one from the Crystallography Open Database", "before_relaxation": {"space_group": "I4/mmm", "cell": {"a": 3.841, "c": 8.54}, "sites": [["Ta", "2a", 0, 0, 0], ["Al", "2b", 0, 0, 0.5], ["Al", "4d", 0, 0.5, 0.25]]}}, "values": {"volume_Å3_per_atom": 16.16, "density_g_per_cm3": 6.73, "formation_energy_eV_per_atom": -0.31, "band_gap_eV": 0.0, "magnetic_order": "none"}, "measured": ["Measured at an unlisted temperature: a = 3.841 Å and c = 8.540 Å (Condron et al., Inorganic Chemistry, 2003; COD 4312726). The relaxed volume is 2.6% larger."], "notes_on_the_results": {"notes": ["Relaxed TaAl₃: space group I4/mmm, 4 atoms in the primitive cell, 16.16 Å³ per atom, 6.73 g/cm³", "Neighbours: Ta has 12 Al (4 at 2.74 and 8 at 2.90 Å) [cuboctahedron]. Al1 has 4 Ta at 2.74 Å and 8 Al at 2.90 Å [cuboctahedron]. Al2 has 8 Al (4 at 2.74 and 4 at 2.90 Å) and 4 Ta at 2.90 Å [cuboctahedron]. The shortest Ta–Ta distance is 3.88 Å.", "Formation energy: −0.310 eV per atom, from bcc Ta (space group Im-3m) and fcc Al (space group Fm-3m).", "Magnetism: no moments survive from a start with parallel spins.", "Band gap (revPBE): none, as the valence and conduction bands overlap, by at least 0.51 eV. The density of states at the Fermi level, averaged over about 0.1 eV, is 0.18 per eV per atom."]}, "run_times": {"this_calculation": ["revPBE single point, 3 runs (4 atoms): from 3 s (147 k-points, spin-polarised) to 5 s (512 k-points, light settings) on 4 vCPUs (AMD EPYC), summing to 11 s.", "revPBE relaxation, 2 runs (4 atoms): 7 s (600 k-points, 6 steps) and 15 s (3,456 k-points, 5 steps) on 4 vCPUs (AMD EPYC).", "revPBE single point with band energies, 4 runs (4 atoms, 800 k-points): from 4 s (bands at 278 k-points) to 16 s (bands at 969 k-points) on 4 vCPUs (AMD EPYC), summing to 29 s.", "Together these used 4.1 vCPU-minutes."]}}